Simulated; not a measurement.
{"formula": "Cs3MoF7", "space_group": "P4/mbm", "property": "refractive index and optical absorption", "method": {"name": "r²SCAN+U by independent particles, moved to HSE06's gap, without excitons, local fields, phonons or spin–orbit coupling", "program": "dft", "known_error": "We have no test on magnets, and in our tests on 54 other crystals with direct gaps over 1.2 eV, it missed the refractive index measured below the gap by 3% on average."}, "notes": ["In a magnet one shift for all transitions is crude, and those within an ion's own shell, which colour many such crystals, are missing.", "The onsets share the error of HSE06's gap. In our one test on a magnet of a 4d or 5d metal HSE06's gap was about 2 eV wider than the measured one, and in 44 magnetic insulators of 3d metals it missed by 0.7 eV on average.", "The remaining notes are on the crystal's structure and ground state.", "The gap in r²SCAN+U may be too narrow, but a U on Mo or W can also open a gap in a crystal that is really a metal.", "r²SCAN+U can choose the wrong magnetic order, or give one to a crystal that really has none."], "caution": "The crystal's structure or ground state is in some doubt; see the notes after the results.", "structure": {"cell": {"a": 8.554, "c": 6.306}, "sites": [["Cs", "2a", 0, 0, 0], ["Cs", "4h", 0.1921, 0.6921, 0.5], ["Mo", "2d", 0, 0.5, 0], ["F", "2b", 0, 0, 0.5], ["F", "4g", 0.1661, 0.6661, 0], ["F", "8k", 0.3885, 0.8885, 0.2219]], "relaxed_in": "r²SCAN+U (U = 2.7 eV on Mo)", "starting_structure": "a calculated one from the Alexandria database"}, "values": {"refractive_index_at_long_wavelengths": 1.57, "electronic_permittivity": 2.46, "refractive_index_at_589_nm": 1.58, "refractive_index_at_589_nm_by_polarisation": {"across c": 1.58, "along c": 1.59}, "birefringence_at_long_wavelengths": 0.016, "birefringence_at_589_nm": 0.018, "abbe_number": null, "onset_of_direct_absorption_at_1_per_μm_eV": 5.49, "onset_above_band_gap_eV": 3.2, "onset_of_direct_absorption_at_10_per_μm_eV": 6.05, "direct_absorption_at_589_nm_per_μm": 0, "efficiency_of_an_ideal_solar_cell_0.5_μm_thick_by_direct_absorption_percent": 0.1}, "ground_state": {"method": "r²SCAN+U", "program": "dft", "energy_above_hull_meV_per_atom": 1, "magnetic_order": "ferromagnetic", "kind_of_order_is_decided_in_this_method": false}, "notes_on_the_results": {"notes": ["Every transition is moved up by 0.28 eV, which makes the least direct gap 2.31 eV, as in HSE06. That is also its band gap, to within 0.02 eV.", "The transition across r²SCAN+U's least direct gap, at Γ, is forbidden or nearly so: its Kane energy 2|p|²/m is under 0.01 eV. No transition at that point up to 3.0 eV higher has a mean Kane energy of 1 eV.", "Direct absorption that is under 1 per μm, but can still matter in a thick piece, begins at the least direct gap of 2.31 eV.", "Some polarisation reaches 1 per μm at 5.49 eV, and at 5.65 eV all of them do, a spread of 0.16 eV. By axis, it is first reached at 5.49 eV across c and 5.65 eV along c.", "Up to 9 eV, the mean ε₂, smoothed by 0.1 eV, has 5 peaks, of which the lowest in energy and the most prominent are 0.19 at 5.6 eV, 1.0 at 6.2 eV, 1.2 at 7.6 eV and 1.0 at 8.3 eV.", "The mean index rises by 0.0104 from 656 to 486 nm, for an Abbe number of 56.0, which doesn't count, since the crystal absorbs at or near those wavelengths.", "Sunlight (AM1.5G) offers 9.0 mA/cm² above the band gap of 2.30 eV, of which a film 500 nm thick on a mirror, with no reflection at its front, absorbs 0.0. With only the radiative loss of a perfect absorber with that gap, a film's efficiency would be 0.1%.", "The remaining notes are on the crystal's structure and ground state.", "The magnetic order is undecided, since the lowest states are too close to rank with confidence."]}, "run_times": {"this_property": ["HSE06 single point (22 atoms, 16 k-points, spin-polarised): 43 s on 16 vCPUs (Intel Xeon).", "HSE06 single point (22 atoms, 16 k-points, spin-polarised): 33 s on 32 vCPUs (Intel Xeon).", "PBEsol+U single point, 2 runs (22 atoms, 8 k-points, spin-polarised): 14 to 20 s each on 4 vCPUs.", "PBEsol+U search for the lowest filling of the orbitals (22 atoms, 8 k-points, spin-polarised, light settings): 3.5 min on 4 vCPUs (AMD EPYC).", "r²SCAN+U single point with independent-particle optics, 2 runs (22 atoms, 90 k-points, spin-polarised): 71 s (1 k-point for the optics, 46 empty bands) and 25 min (98 empty bands, k·p interpolation between the k-points) on 16 vCPUs (Intel Xeon).", "Together these used 7.8 vCPU-hours."]}}